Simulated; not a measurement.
{"defect": "a vacancy of C", "passivant": "4 H", "place": "3.8 Å into the 4H-SiC from interface 1, the Si face, (0001), of 4H-SiC under SiO₂", "stack": "SiO₂ on the polar faces of 4H-SiC", "series": ["H at one C vacancy (at C125, a vacancy of C) in a stack of SiO₂ on the polar faces of 4H-SiC, by the number of passivating atoms"], "model": "The clean cell has 282 atoms and is 11.1 × 11.1 Å in the plane. It repeats 15 Å of 4H-SiC and 11 Å of amorphous SiO₂, with no vacuum. In the plane the 4H-SiC has r²SCAN's lattice constant (a = 3.078 Å). The film is one small, fully bonded network of about 2.2 g/cm³, which stands in for the glass. Interface 1 has 11 Si–O bonds to the film, with one C adatom on three Si. Interface 2 has eight C–Si and three C–O bonds to the film. The cell is one of 48 networks that were annealed by switching bonds under a model of springs, with eight H atoms on chosen sorts of site. The learned potential PET-MAD relaxed the lowest, and r²SCAN chose among eight for a low energy, a clean gap, a small field in the channel and a usual density. The cell was aged until 47 anneals and pushes with PET-MAD proposed nothing that r²SCAN put 0.01 eV lower. r²SCAN then relaxed its atoms and its period. A real interface has many local structures, and this is only one.", "method": "Plane-wave PAW DFT in our DFT code, with waves that fade out about a cutoff of 510 eV and end at 561, the one k-point (¼, ¼, ¼) and 0.01 eV of Gaussian smearing. The meta-GGA r²SCAN and the screened hybrid HSE06 each relaxed all the atoms, at a fixed lattice. The learned potential PET-MAD, which knows no charge, relaxed 78 starts of the bare defect and 56 with the passivant, and proposed their forms. Rough neutral single points, and then the relaxed states' orbitals, suggested which charges could be stable with the Fermi level between about -0.2 and 3.4 eV on HSE06's scale below. No charge past ±4 was tried, nor past ±2 in a cell that differs from the clean one only by an O atom or an added H. r²SCAN relaxed the likeliest forms, and any that were built by rule, with the charge +4, +3, +2, +1, 0, −1, −2, −3 or −4 when bare and +4, +3, +2, +1, 0 or −1 with the passivant. In each charge that the bare defect or the passivated one held, it also relaxed any new form among the lowest two that another learned potential found from those forms and 32 or more distortions. For the bare and the passivated defect that search had two rounds, whose starts and forms are counted together, repeats included. The second had more and other distortions, and handed up to twice as many forms to r²SCAN. HSE06 relaxed the lowest of them, and further starts. Each charge's lowest state was then solved again with a free spin and a search for lower electronic states. A charge counts only if it stays at the defect, and its periodic images are removed by this study's own solution of Komsa and Pasquarello's model for layered dielectrics. The single points are only of the charges that HSE06 holds. So small a cell can't show a shallow level. A layer's band edges are calculated apart, in the same functional on a k-mesh, and lined up by the potential at its inner atoms. They are the bulk material's, and lack a thin layer's confinement, though a monolayer's are those of the lone sheet. A crystal's have r²SCAN's shift from spin–orbit coupling, which nothing else has, and a glass's lie in the tails of its bands. No energy has vibrations or temperature.", "known_errors": "Against 10 measured activation energies of H₂'s reaction with dangling bonds and of the H's loss, with zero-point terms, HSE06 was 0.35 eV off on average (16% of their size). That missed our marks, but beat predicting no change between like cases. The others' mean misses were: HISS 0.36 eV (17%), r²SCAN 0.39 eV (18%). At the Si and Ge of a channel, its barriers counted from H₂ in the gas were on average 0.33 eV too low (21%), and its energies to free an H atom 0.48 eV too high (18%). Some of the measured barriers count from H₂ dissolved in the oxide, which could move that first error by 0.1 eV (6%) either way. Those are all in Si, SiGe, SiC or SiO₂, and no other material's, passivant's or step's energy was checked. r²SCAN's anharmonic X–H stretches were on average 2.6% from 12 measured ones, some of them on free surfaces. That failed our check, as it did no better between like cases than predicting no change. Against 10 measured levels of dangling bonds at Si and SiC under SiO₂, HSE06 was 0.58 eV off on average (28% of the gap). That failed our check, as it did no better between like cases than predicting no change. On Si its +1/0 levels were on average 0.31 eV too low (28%), and its 0/−1 levels 0.13 eV too high (12%). On SiC those of a C adatom over a second-layer C, which may not be the measured centre, were 2.01 eV too high (62%). On the hollow site, which was tried afterwards, its +1/0 level was 0.43 eV too low (13%), and its 0/−1 level 0.92 eV too high (28%). Against 46 measured levels of main-group defects in bulk crystals, placed in the middle of such stacks' channels, HSE06 gave a value for 43, and was 0.13 eV off on average (7% of the gap). That missed our marks, but beat predicting no change between like cases. Against 24 measured levels of transition metals placed likewise, HSE06 was 0.18 eV off on average (13% of the gap). That passed our check. Against 9 measured levels in insulators, which are less surely assigned, HSE06 gave a value for 7, and was 0.54 eV off on average (8% of the insulator's calculated gap), mostly too low. That missed our marks, but beat predicting no change between like cases. Against 36 measured valence offsets at insulators, HSE06 was 0.73 eV off on average (36% of their size), mostly too low. That missed our marks, but beat predicting no change between like cases. HSE06's isotropic hyperfine couplings were a median of 22% from 9 measured ones. That missed our marks, but beat predicting no change between like cases. This stack's HSE06 barrier for holes from 4H-SiC into amorphous SiO₂, at its (0001) face, is 0.64 eV (23%) under the median of 4 laboratories' measurements, which span 1.1 eV. This stack's HSE06 barrier for electrons from the valence edge of 4H-SiC into amorphous SiO₂, at its (0001) face, is 0.72 eV (12%) under one laboratory's measurement. A 4×4 k-mesh moved r²SCAN's formation energies of seven defects by up to 0.03 eV (about 1%) in a stack on Si that is 12 Å wide, and a Si vacancy's by 0.18 eV (about 5%) in one of 11 Å. The search for forms had one round unless the method says two, and it can miss a lower one, above all in a glass. After one round, a harder search put some charge over 0.1 eV lower in r²SCAN in 18 of 70 random defects, by 0.55 eV on average (19% of those formation energies) and up to 1.3. After two, a third round did so in 8 of 50 others, by 0.47 eV on average (23% of those formation energies) and up to 1.0. A state with fewer than two unpaired electrons had our DFT code's light search for lower electronic states, and its standard one lowered none of 180 such states. In 139 defects, VASP's r²SCAN levels on the same structures differed by 0.02 eV on average (0.8% of the first layer's HSE06 gap). In 73 cases drawn at random, a wider search from another seed found a passivated form over 0.1 eV lower in r²SCAN for 21, by up to 3.44 eV (74% of its binding energy). In 69 cases, VASP's r²SCAN binding energy on the same structures differed by 0.03 eV on average (0.5%).", "notes": ["The lone interstitial: In HSE06's charge +1 it brings the new bonds Si87–H283 and C102–H283. In HSE06's charge −1 it brings the new bonds Si76–H283, Si81–H283, Si87–H283 and Si116–H283.", "Bare: In charge −2 the atoms ended in different forms in HSE06 and r²SCAN, so part of their difference is one of structure.", "With the passivant: In charge +1 the atoms ended in different forms in HSE06 and r²SCAN, so part of their difference is one of structure.", "With the passivant: At a level outside the gap of 4H-SiC, one of the two charges would in time give its carrier to those bands. It stays at the defect here, since this thin cell's gap is wider or its own atoms hold it."], "conventions": "Edges, levels and orbitals count from each functional's own valence edge of 4H-SiC, where that layer comes nearest to the bare defect, though a lone interstitial inside that layer counts from the edge at its own place. A built-in field makes that edge vary with depth, which moves any energy that changes the charge. A binding energy is what it takes to remove the passivant, and a reaction energy is negative where passivation gives energy off. An energy at an edge or at mid-gap has the Fermi level there in 4H-SiC, and each defect in its lowest held charge. Atoms keep their numbers in the clean stack, added ones follow those, and z runs across the layers. Each near atom is at its periodic image nearest the defect, so a bond may cross the cell's edge. An IAO charge is an atom's charge in our DFT code's intrinsic atomic orbitals.", "band_edges_eV": {"HSE06": {"4H-SiC": {"valence": 0.0, "conduction": 3.13}, "amorphous SiO₂": {"valence": -2.12, "conduction": 5.35}}, "HISS": {"4H-SiC": {"valence": 0.0, "conduction": 3.67}, "amorphous SiO₂": {"valence": -2.5, "conduction": 6.04}}, "TASK": {"4H-SiC": {"valence": 0.0, "conduction": 2.96}, "amorphous SiO₂": {"valence": -1.96, "conduction": 6.54}}, "r²SCAN": {"4H-SiC": {"valence": 0.0, "conduction": 2.6}, "amorphous SiO₂": {"valence": -1.71, "conduction": 4.65}}, "G₀W₀ from HSE06, in the bulk crystal, on HSE06's scale, with no like correction to the defect's levels": {"known_error": "G₀W₀'s edges aren't shown to be better than the hybrids'. It has no vertex terms or vibrations, its gap of Si is 1.41 eV, or 26% over the 1.12 measured at room temperature, and a start from r²SCAN made seven crystals' gaps 6 to 15% narrower.", "4H-SiC": {"valence": -0.68, "conduction": 3.01}}}, "binding_energy_eV": {"against 4 free H atoms": {"with both in charge +2": {"HSE06": 7.96, "HISS": 8.13, "r²SCAN": 8.18}, "with both in charge +1": {"HSE06": 7.86, "HISS": 7.99, "r²SCAN": 8.12}, "with both in charge 0": {"HSE06": 9.76, "HISS": 10.05, "r²SCAN": 10.12}, "at the valence edge": {"HSE06": 7.96, "HISS": 8.13, "r²SCAN": 8.18}, "at mid-gap": {"HSE06": 9.73, "HISS": 9.93, "r²SCAN": 10.11}, "at the conduction edge": {"HSE06": 8.7, "HISS": 8.76, "r²SCAN": 9.21}}, "against 4 separate atoms of interstitial H, as found at one place 7.0 Å into the 4H-SiC": {"at the valence edge, where HSE06 gives that the charge +1": {"HSE06": 1.26, "r²SCAN": 2.8}, "at mid-gap, where HSE06 gives that the charge +1": {"HSE06": 9.3, "r²SCAN": 9.93}, "at the conduction edge, where HSE06 gives that the charge −1": {"HSE06": 3.81, "r²SCAN": 4.58}}}, "reaction_energy_at_mid-gap_eV": {"exchanging atoms with H₂ molecules": {"HSE06": -0.67, "HISS": -0.88, "r²SCAN": -0.77}}, "effect on the gap of 4H-SiC": {"bare, it has a deep level in the gap; with the passivant, it has a deep level in the gap": ["HSE06", "HISS", "TASK", "r²SCAN"]}, "lowest_held_charges_as_the_Fermi_level_rises_through_that_gap": {"bare": {"HSE06": ["+2", "+1", "0", "−1", "−2"], "HISS": ["+2", "+1", "0", "−1", "−2"], "TASK": ["+2", "+1", "0", "−1", "−2"], "r²SCAN": ["+2", "+1", "0", "−1", "−2"]}, "passivated": {"HSE06": ["+2", "0"], "HISS": ["+2", "0"], "TASK": ["+2", "0"], "r²SCAN": ["+2", "0"]}}, "charge_transition_levels_eV": {"bare": {"+2/+1": {"HSE06": 1.39, "HISS": 1.73, "TASK": 1.14, "r²SCAN": 0.97}, "+1/0": {"HSE06": 1.59, "HISS": 1.96, "TASK": 1.41, "r²SCAN": 1.32}, "0/−1": {"HSE06": 2.58, "HISS": 3.03, "TASK": 2.24, "r²SCAN": 2.09}, "−1/−2": {"HSE06": 2.63, "HISS": 3.03, "TASK": 2.26, "r²SCAN": 2.21}}, "passivated": {"+2/+1, which are never the lowest together in HSE06": {"HSE06": 1.49, "HISS": 1.88, "TASK": 1.22, "r²SCAN": 1.04}, "+2/0": {"HSE06": 0.59, "HISS": 0.88, "TASK": 0.23, "r²SCAN": 0.17}, "+1/0, which are never the lowest together in HSE06": {"HSE06": -0.3, "HISS": -0.11, "TASK": -0.76, "r²SCAN": -0.69}}}, "agreement_of_the_functionals": {"spread_of_the_binding_energy_at_mid-gap": "0.38 eV, or 4% of HSE06's binding energy", "all_give_the_reaction_with_the_elements_one_sign": true}, "bare_at_mid-gap_in_HSE06": [{"charge": "+1", "net_spin_moment_mu_B": 1, "atoms": [{"atom": "Si142", "bonds_angstrom": {"C129": 1.861, "C126": 1.862, "C157": 1.908}, "bond_angles_degrees": [110.1, 111.0, 115.4], "iao_charge": 0.9, "iao_charge_in_the_clean_stack": 1.06}, {"atom": "Si147", "bonds_angstrom": {"C131": 1.862, "C162": 1.881, "C132": 1.888}, "bond_angles_degrees": [108.5, 112.2, 115.0], "iao_charge": 0.86, "iao_charge_in_the_clean_stack": 1.05}, {"atom": "Si139", "bonds_angstrom": {"C122": 1.874, "C127": 1.899, "C154": 1.916}, "bond_angles_degrees": [107.0, 113.2, 115.1], "iao_charge": 0.79, "iao_charge_in_the_clean_stack": 1.04}, {"atom": "Si110", "bonds_angstrom": {"C97": 1.857, "C102": 1.874, "C94": 1.878}, "bond_angles_degrees": [110.1, 112.0, 112.1], "iao_charge": 0.72, "iao_charge_in_the_clean_stack": 1.05}], "distances_across_the_defect_angstrom": {"Si147–Si139": 3.13, "Si142–Si139": 3.17, "Si142–Si110": 3.17, "Si142–Si147": 3.2, "Si147–Si110": 3.32, "Si139–Si110": 3.37}, "largest_move_of_a_host_atom_angstrom": {"within 5 Å": 0.14, "beyond": 0.08}, "hirshfeld_spins": {"Si110": 0.32, "Si139": 0.14, "Si147": 0.08}, "hyperfine_couplings_MHz": [{"atom": "Si110", "isotope": "Si-29", "isotropic": -311.8, "principal_values": [-407.0, -264.6, -263.7]}, {"atom": "Si139", "isotope": "Si-29", "isotropic": -118.6, "principal_values": [-153.4, -102.2, -100.2]}, {"atom": "Si147", "isotope": "Si-29", "isotropic": -37.1, "principal_values": [-51.3, -30.5, -29.4]}, {"atom": "C97", "isotope": "C-13", "isotropic": 16.4, "principal_values": [11.4, 11.4, 26.4]}], "localised_orbitals": [{"eV": 1.01, "spin": "up", "filling": 1.0, "share_on_the_near_atoms": 0.76, "largest_shares": {"Si110": 0.26, "Si139": 0.12, "Si147": 0.08, "C97": 0.05}}, {"eV": 2.23, "spin": "down", "filling": 0.0, "share_on_the_near_atoms": 0.71, "largest_shares": {"Si110": 0.16, "Si147": 0.12, "Si139": 0.11, "Si142": 0.1}}, {"eV": 2.28, "spin": "up", "filling": 0.0, "share_on_the_near_atoms": 0.7, "largest_shares": {"Si142": 0.18, "Si147": 0.17, "Si139": 0.08, "C131": 0.04}}, {"eV": 2.38, "spin": "up", "filling": 0.0, "share_on_the_near_atoms": 0.72, "largest_shares": {"Si139": 0.16, "Si142": 0.15, "Si147": 0.12, "Si110": 0.05}}], "included_correction_for_periodic_images_eV": 0.09}], "passivated_in_HSE06": [{"charge": "+2", "net_spin_moment_mu_B": 0, "atoms": [{"atom": "H283", "bonds_angstrom": {"Si142": 1.535, "Si147": 1.81}, "bond_angles_degrees": [163.4], "iao_charge": -0.19}, {"atom": "H284", "bonds_angstrom": {"Si139": 1.497}, "iao_charge": -0.18}, {"atom": "H285", "bonds_angstrom": {"C129": 1.113}, "iao_charge": 0.23}, {"atom": "H286", "bonds_angstrom": {"Si110": 1.458}, "iao_charge": -0.18}, {"atom": "Si142", "bonds_angstrom": {"H283": 1.535, "C126": 1.834, "C157": 1.859, "C129": 1.933}, "bond_angles_degrees": [92.7, 94.9, 108.6, 115.5, 116.8, 125.4], "iao_charge": 1.04, "iao_charge_in_the_clean_stack": 1.06}, {"atom": "Si147", "bonds_angstrom": {"H283": 1.81, "C131": 1.856, "C132": 1.857, "C162": 1.86}, "bond_angles_degrees": [86.7, 91.2, 110.0, 116.6, 118.0, 131.5], "iao_charge": 1.09, "iao_charge_in_the_clean_stack": 1.05}, {"atom": "Si139", "bonds_angstrom": {"H284": 1.497, "C122": 1.852, "C127": 1.891, "C154": 1.922}, "bond_angles_degrees": [93.0, 95.0, 108.9, 115.0, 121.1, 122.3], "iao_charge": 0.95, "iao_charge_in_the_clean_stack": 1.04}, {"atom": "Si110", "bonds_angstrom": {"H286": 1.458, "C94": 1.854, "C102": 1.856, "C97": 1.869}, "bond_angles_degrees": [101.5, 102.1, 109.4, 113.0, 114.2, 115.1], "iao_charge": 0.91, "iao_charge_in_the_clean_stack": 1.05}], "distances_across_the_defect_angstrom": {"Si142–Si147": 3.31, "Si147–Si139": 3.4, "Si147–Si110": 3.56, "Si142–Si139": 3.59, "Si142–Si110": 3.62, "Si139–Si110": 3.62}, "new_bonds_angstrom": {"Si110–H286": 1.46, "C129–H285": 1.11, "Si139–H284": 1.5, "Si142–H283": 1.53, "Si147–H283": 1.81}, "largest_move_of_a_host_atom_angstrom": {"within 5 Å": 0.37, "beyond": 0.17}, "localised_orbitals": [{"eV": 1.77, "spin": "both", "filling": 0.0, "share_on_the_near_atoms": 0.72, "largest_shares": {"Si147": 0.15, "H283": 0.09, "Si142": 0.08, "H284": 0.08}}], "included_correction_for_periodic_images_eV": 0.32}, {"charge": "+1", "net_spin_moment_mu_B": 1, "atoms": [{"atom": "H283", "bonds_angstrom": {"Si142": 1.59}, "iao_charge": -0.02}, {"atom": "H284", "bonds_angstrom": {"Si147": 1.615, "Si139": 1.701}, "bond_angles_degrees": [175.4], "iao_charge": -0.18}, {"atom": "H285", "bonds_angstrom": {"Si142": 1.685, "Si139": 1.826}, "bond_angles_degrees": [162.2], "iao_charge": -0.02}, {"atom": "H286", "bonds_angstrom": {"Si110": 1.444}, "iao_charge": -0.19}, {"atom": "Si142", "bonds_angstrom": {"H283": 1.59, "H285": 1.685, "C129": 1.862, "C126": 1.863, "C157": 1.888}, "iao_charge": 1.01, "iao_charge_in_the_clean_stack": 1.06}, {"atom": "Si147", "bonds_angstrom": {"H284": 1.615, "C131": 1.856, "C162": 1.886, "C132": 1.887}, "bond_angles_degrees": [89.2, 89.6, 109.6, 113.6, 119.5, 134.3], "iao_charge": 0.95, "iao_charge_in_the_clean_stack": 1.05}, {"atom": "Si139", "bonds_angstrom": {"H284": 1.701, "H285": 1.826, "C122": 1.867, "C127": 1.891, "C154": 1.922}, "iao_charge": 0.93, "iao_charge_in_the_clean_stack": 1.04}, {"atom": "Si110", "bonds_angstrom": {"H286": 1.444, "C102": 1.856, "C94": 1.857, "C97": 1.861}, "bond_angles_degrees": [101.7, 102.2, 109.7, 113.2, 113.6, 114.9], "iao_charge": 0.93, "iao_charge_in_the_clean_stack": 1.05}], "distances_across_the_defect_angstrom": {"Si147–Si139": 3.31, "Si142–Si139": 3.47, "Si147–Si110": 3.52, "Si139–Si110": 3.53, "Si142–Si147": 3.53, "Si142–Si110": 3.63}, "new_bonds_angstrom": {"Si110–H286": 1.44, "Si139–H284": 1.7, "Si139–H285": 1.83, "Si142–H283": 1.59, "Si142–H285": 1.69, "Si147–H284": 1.62}, "largest_move_of_a_host_atom_angstrom": {"within 5 Å": 0.34, "beyond": 0.1}, "hirshfeld_spins": {"Si139": 0.12, "H285": 0.11, "H283": 0.11, "Si147": 0.09}, "hyperfine_couplings_MHz": [{"atom": "H283", "isotope": "H-1", "isotropic": 313.1, "principal_values": [303.8, 314.0, 321.5]}, {"atom": "H285", "isotope": "H-1", "isotropic": 300.2, "principal_values": [288.7, 295.5, 316.5]}, {"atom": "Si139", "isotope": "Si-29", "isotropic": -18.6, "principal_values": [-58.0, 0.0, 2.2]}, {"atom": "H284", "isotope": "H-1", "isotropic": -31.2, "principal_values": [-46.0, -30.7, -16.9]}], "localised_orbitals": [{"eV": -0.41, "spin": "up", "filling": 1.0, "share_on_the_near_atoms": 0.49, "largest_shares": {"H283": 0.08, "H285": 0.08, "C127": 0.05, "C126": 0.04}}, {"eV": 0.79, "spin": "down", "filling": 0.0, "share_on_the_near_atoms": 0.81, "largest_shares": {"H285": 0.16, "H283": 0.15, "Si139": 0.07, "C127": 0.07}}], "included_correction_for_periodic_images_eV": 0.08}, {"charge": "0", "net_spin_moment_mu_B": 0, "atoms": [{"atom": "H283", "bonds_angstrom": {"Si142": 1.63, "Si147": 1.645}, "bond_angles_degrees": [173.7], "iao_charge": -0.19}, {"atom": "H284", "bonds_angstrom": {"Si147": 1.631, "Si139": 1.643}, "bond_angles_degrees": [174.6], "iao_charge": -0.19}, {"atom": "H285", "bonds_angstrom": {"Si139": 1.614, "Si142": 1.644}, "bond_angles_degrees": [175.7], "iao_charge": -0.18}, {"atom": "H286", "bonds_angstrom": {"Si110": 1.455}, "iao_charge": -0.17}, {"atom": "Si142", "bonds_angstrom": {"H283": 1.63, "H285": 1.644, "C126": 1.896, "C129": 1.901, "C157": 1.913}, "iao_charge": 0.98, "iao_charge_in_the_clean_stack": 1.06}, {"atom": "Si147", "bonds_angstrom": {"H284": 1.631, "H283": 1.645, "C131": 1.897, "C162": 1.897, "C132": 1.9}, "iao_charge": 0.96, "iao_charge_in_the_clean_stack": 1.05}, {"atom": "Si139", "bonds_angstrom": {"H285": 1.614, "H284": 1.643, "C122": 1.902, "C127": 1.902, "C154": 1.936}, "iao_charge": 0.95, "iao_charge_in_the_clean_stack": 1.04}, {"atom": "Si110", "bonds_angstrom": {"H286": 1.455, "C97": 1.861, "C94": 1.861, "C102": 1.862}, "bond_angles_degrees": [103.8, 105.8, 106.0, 112.6, 113.6, 114.0], "iao_charge": 0.91, "iao_charge_in_the_clean_stack": 1.05}], "distances_across_the_defect_angstrom": {"Si142–Si139": 3.26, "Si147–Si139": 3.27, "Si142–Si147": 3.27, "Si142–Si110": 3.45, "Si147–Si110": 3.47, "Si139–Si110": 3.49}, "new_bonds_angstrom": {"Si110–H286": 1.45, "Si139–H284": 1.64, "Si139–H285": 1.61, "Si142–H283": 1.63, "Si142–H285": 1.64, "Si147–H283": 1.65, "Si147–H284": 1.63}, "largest_move_of_a_host_atom_angstrom": {"within 5 Å": 0.24, "beyond": 0.09}, "included_correction_for_periodic_images_eV": 0.0, "near_atoms_angstrom": {"H286": [-0.01, 0.02, -0.98], "H283": [0.72, -0.68, 0.38], "H285": [0.23, 0.95, 0.43], "H284": [-0.94, -0.28, 0.43], "Si139": [-1.34, 1.31, 0.51], "Si142": [1.82, 0.52, 0.45], "Si147": [-0.45, -1.84, 0.48], "Si110": [0.01, -0.01, -2.43], "C157": [1.79, 0.52, 2.37], "C162": [-0.44, -1.82, 2.37], "C129": [2.11, 2.17, -0.45], "C154": [-1.32, 1.29, 2.44], "C122": [-2.97, 0.77, -0.31], "C127": [-0.86, 2.96, -0.31], "C131": [-2.11, -2.24, -0.33], "C132": [0.85, -2.98, -0.31], "C126": [3.02, -0.73, -0.31], "Si167": [-1.72, -0.52, 2.87], "Si169": [1.3, -1.25, 2.88], "Si170": [0.48, 1.76, 2.88], "C94": [-1.28, 1.25, -2.92], "C102": [-0.42, -1.76, -2.91], "C97": [1.73, 0.47, -2.94], "Si143": [0.89, 3.41, 0.26], "Si136": [-3.39, -0.98, 0.27], "Si149": [2.57, -2.47, 0.3]}}], "hydrogen's_vibrations_in_r²SCAN": {"charge": "0", "stretches_with_only_that_bond's_atoms_moving_per_cm": [{"bond": "Si110–H286", "length_angstrom": 1.449, "with_H": {"harmonic": 2464, "anharmonic_fundamental": 2414}, "with_D": {"harmonic": 1773, "anharmonic_fundamental": 1747}}], "harmonic_modes_of_its_H_with_all_other_atoms_held_per_cm": [597, 607, 878, 963, 981, 1042, 1067, 1217, 1384, 2025, 2058, 2441], "their_zero_point_energy_eV": {"H": 0.946, "D": 0.669}}, "higher_forms_with_the_passivant": {"charge +2": {"HSE06": [{"eV_higher": 0.22, "net_spin_moment_mu_B": 0, "new_bonds_angstrom": {"Si110–H286": 1.46, "Si112–H285": 1.76, "C127–H285": 1.11, "Si139–H284": 1.45, "Si142–H283": 1.65, "Si147–H283": 1.67}, "broken_bonds_angstrom": {"Si112–C127": 2.46}}], "r²SCAN": [{"eV_higher": 0.17, "net_spin_moment_mu_B": 0, "new_bonds_angstrom": {"Si110–H286": 1.45, "Si112–H285": 1.74, "C127–H285": 1.11, "Si139–H284": 1.46, "Si142–H283": 1.61, "Si147–H283": 1.7}, "broken_bonds_angstrom": {"Si112–C127": 2.57}}, {"eV_higher": 0.31, "net_spin_moment_mu_B": 0, "new_bonds_angstrom": {"Si110–H286": 1.46, "C131–H284": 1.12, "Si139–H285": 1.54, "Si142–H285": 1.83, "Si147–H283": 1.49}}, {"eV_higher": 0.41, "net_spin_moment_mu_B": 0, "new_bonds_angstrom": {"Si110–H285": 1.67, "Si139–H284": 1.5, "Si142–H283": 1.62, "Si147–H283": 1.81, "H285–H286": 0.82}}, {"eV_higher": 0.55, "net_spin_moment_mu_B": 0, "new_bonds_angstrom": {"C94–H286": 1.12, "Si110–H283": 1.46, "Si110–H286": 1.79, "Si139–H285": 1.73, "Si142–H285": 1.58, "Si147–H284": 1.52}}]}, "charge +1": {"HSE06": [{"eV_higher": 0.04, "net_spin_moment_mu_B": 1, "new_bonds_angstrom": {"Si110–H286": 1.53, "Si139–H284": 1.47, "Si142–H283": 1.81, "Si142–H285": 1.67, "Si147–H283": 1.56, "H285–H286": 1.02}}, {"eV_higher": 0.08, "net_spin_moment_mu_B": 1, "new_bonds_angstrom": {"Si110–H286": 1.47, "C129–H285": 1.12, "Si139–H284": 1.54, "Si142–H283": 1.53, "Si147–H283": 1.76, "Si147–H284": 1.78}}], "r²SCAN": [{"eV_higher": 0.12, "net_spin_moment_mu_B": 1, "new_bonds_angstrom": {"Si110–H286": 1.47, "C129–H285": 1.11, "Si139–H284": 1.54, "Si142–H283": 1.54, "Si147–H283": 1.74, "Si147–H284": 1.76}}, {"eV_higher": 0.33, "net_spin_moment_mu_B": 1, "new_bonds_angstrom": {"Si110–H286": 1.45, "C131–H284": 1.19, "Si139–H285": 1.51, "Si142–H283": 1.67, "Si147–H283": 1.56, "Si147–H284": 1.67}}, {"eV_higher": 0.4, "net_spin_moment_mu_B": 1, "new_bonds_angstrom": {"Si110–H286": 1.46, "Si112–H285": 1.74, "C127–H285": 1.11, "Si139–H284": 1.51, "Si142–H283": 1.58, "Si147–H283": 1.7, "Si147–H284": 1.78}, "broken_bonds_angstrom": {"Si112–C127": 2.43}}, {"eV_higher": 0.51, "net_spin_moment_mu_B": 1, "new_bonds_angstrom": {"Si110–H286": 1.47, "Si111–H283": 1.7, "C126–H283": 1.11, "Si139–H284": 1.75, "Si139–H285": 1.68, "Si142–H285": 1.54, "Si147–H284": 1.55}, "broken_bonds_angstrom": {"Si111–C126": 2.57}}]}, "charge 0": {"r²SCAN": [{"eV_higher": 1.31, "net_spin_moment_mu_B": 0, "new_bonds_angstrom": {"Si110–H286": 1.46, "C129–H285": 1.08, "Si139–H284": 1.51, "Si142–Si147": 2.44, "Si142–H283": 1.5, "Si147–H284": 1.78}, "broken_bonds_angstrom": {"C129–Si142": 2.92}}, {"eV_higher": 1.37, "net_spin_moment_mu_B": 0, "new_bonds_angstrom": {"Si110–H286": 1.47, "C122–H284": 1.08, "Si139–Si142": 2.43, "Si139–H285": 1.51, "Si142–H283": 1.77, "Si147–H283": 1.52}, "broken_bonds_angstrom": {"C122–Si139": 2.91}}, {"eV_higher": 1.43, "net_spin_moment_mu_B": 0, "new_bonds_angstrom": {"Si110–H286": 1.46, "C126–H283": 1.08, "Si139–Si142": 2.42, "Si139–H284": 1.77, "Si142–H285": 1.5, "Si147–H284": 1.52}, "broken_bonds_angstrom": {"C126–Si142": 2.89}}, {"eV_higher": 1.46, "net_spin_moment_mu_B": 0, "new_bonds_angstrom": {"Si110–H284": 1.46, "C132–H283": 1.08, "Si139–Si147": 2.44, "Si139–H285": 1.73, "Si142–H285": 1.53, "Si147–H286": 1.51}, "broken_bonds_angstrom": {"C132–Si147": 2.89}}, {"eV_higher": 2.45, "net_spin_moment_mu_B": 0, "new_bonds_angstrom": {"Si110–H286": 1.46, "C127–H285": 1.14, "Si139–H284": 1.49, "Si139–H285": 1.65, "Si142–H283": 1.6, "Si147–H283": 1.65, "Si147–H284": 1.58}, "broken_bonds_angstrom": {"C127–Si139": 2.52}}, {"eV_higher": 2.54, "net_spin_moment_mu_B": 0, "new_bonds_angstrom": {"Si110–H286": 1.47, "C126–H283": 1.1, "Si139–H284": 1.6, "Si139–H285": 1.58, "Si142–H283": 1.73, "Si142–H285": 1.49, "Si147–H284": 1.65}, "broken_bonds_angstrom": {"C126–Si142": 2.4}}]}}, "charges_tried_and_not_held_with_the_passivant": {"HSE06": {"−1": "an electron lay in the stack's own empty states, wholly or in part"}, "r²SCAN": {"+4": "a hole lay in the stack's own filled states, wholly or in part", "+3": "a hole lay in the stack's own filled states, wholly or in part", "−1": "an electron lay in the stack's own empty states, wholly or in part"}}, "run_times": ["r²SCAN relaxation in our DFT code, 91 runs (281 to 283 atoms): 48 to 613 s each on 16 vCPUs (AMD EPYC, Intel Xeon).", "search of the defect's forms with the learned potential PET-MAD, 6 runs (281 to 285 atoms): 448 to 900 s each on 16 vCPUs (AMD EPYC, Intel Xeon).", "r²SCAN single point with a search for lower states in our DFT code, 9 runs (281 to 283 atoms): 86 to 187 s each on 16 vCPUs (AMD EPYC).", "r²SCAN rough single points on the proposed forms in our DFT code, 20 runs (281 to 285 atoms): 25 to 120 s each on 16 vCPUs (AMD EPYC, AMD EPYC 9755, Intel Xeon).", "relaxations with a learned potential, and not DFT, 22 runs (281 to 285 atoms): 6 to 22 s each on one shared H100.", "HSE06 relaxation in our DFT code, 14 runs (281 to 283 atoms): 178 to 593 s each on 16 vCPUs (AMD EPYC).", "HSE06 single point with a search for lower states in our DFT code, 4 runs (282 to 283 atoms): 28 to 41 s each on one H200.", "HSE06 single point with a search for lower states in our DFT code, 5 runs (281 atoms): 401 to 580 s each on 32 vCPUs (AMD EPYC).", "HISS single point with a search for lower states in our DFT code, 5 runs (281 to 282 atoms): 45 to 58 s each on one H200.", "HISS single point with a search for lower states in our DFT code, 4 runs (281 to 285 atoms): 47 to 58 s each on one H100.", "TASK single point with a search for lower states in our DFT code, 6 runs (281 to 282 atoms): 84 to 196 s each on 16 vCPUs (AMD EPYC).", "r²SCAN relaxation in our DFT code, 50 runs (285 atoms): 10 to 31 s each on one H100.", "r²SCAN single point with a search for lower states in our DFT code, 4 runs (285 atoms): 11 to 13 s each on one H100.", "HSE06 relaxation in our DFT code, 8 runs (283 to 285 atoms): 13 to 40 s each on one H100.", "HSE06 single point with a search for lower states in our DFT code, 3 runs (285 atoms): 30 to 37 s each on one H100.", "TASK single point with a search for lower states in our DFT code, 3 runs (285 atoms): 11 to 17 s each on one H100.", "r²SCAN displacements of hydrogen in our DFT code (285 atoms): 1,411 s on 16 vCPUs (Intel Xeon Platinum 8488C)."]}